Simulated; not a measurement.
{"formula": "LaEuPt2Ge4", "space_group": "Amm2", "property": "orbital make-up of the electronic states", "method": {"name": "r²SCAN, with Löwdin's projections of the states", "program": "our DFT code", "known_error": "In our tests on 61 crystals, our DFT code and VASP agreed within 0.05 eV on a centre and 1 point on a share nine times in ten, but another choice of orbitals often changes a share by 10 to 60% of itself, and typically moves a centre by 0.1 eV, or by 0.3 for an early metal's d and 0.7 for a metal's p."}, "notes": ["Our DFT code projects the states on free atoms' orbitals, made orthogonal by Löwdin's method, and our own script averages over energy, so counts and shares are approximate.", "A shell's centre is the mean energy of the middle 80% of its filled states, over all its element's atoms, and its marks are the means around their 10% and 90% points. Its count includes its share of the bonds, so a formally empty shell has one too.", "Energies are from the Fermi level, and states are counted down to −12 eV, or −17 for La 5d, Eu 5d, Ge 4s and Ge 4p. A shell may have gaps between its marks, so its centre is a mean and needn't be a level. Weight in a distant band can pull a mark far out, and the centre too.", "Densities of states are of both spins, and are converged to about 5%, except beside narrow peaks and in dips. Those at the Fermi level are averaged over about 0.1 eV, so beside a steep edge they take in its tail.", "The rest of the states lies in shells that aren't named, such as most elements' outer s, or in no orbital, as between the atoms. Most metals' empty p shells aren't projected on, so their neighbours' counts and shares take in part of that weight.", "The d shells of La and Eu are wide enough to take in part of the neighbours' states, so their weight in the filled states and at the Fermi level can be too high.", "The f shell of La is empty in the free atom, so its count is mixed in from other states, and its weight in the filled states and at the Fermi level depends much on the projection.", "These states are calculated without spin–orbit coupling, which would split Eu 4f and Pt 5d.", "The remaining notes are on the crystal's structure and ground state.", "r²SCAN puts Eu's filled 4f levels too high, which narrows the gap of a compound of divalent Eu or closes it, and its volume can be 5% too small.", "r²SCAN can choose the wrong magnetic order in a metal."], "values": {"filled_shells": {"La 5d": {"electrons_per_atom": 2.1, "centre_eV": -2.64, "lower_mark_eV": -8.4, "upper_mark_eV": -0.4}, "La 4f": {"electrons_per_atom": 0.2, "centre_eV": -1.87, "lower_mark_eV": -5.7, "upper_mark_eV": -0.2}, "Eu 5d": {"electrons_per_atom": 1.7, "centre_eV": -3.3, "lower_mark_eV": -9.7, "upper_mark_eV": -0.4}, "Eu 4f": {"electrons_per_atom": 6.8, "centre_eV": -0.37, "lower_mark_eV": -0.5, "upper_mark_eV": -0.2}, "Pt 5d": {"electrons_per_atom": 8.9, "centre_eV": -4.11, "lower_mark_eV": -6.0, "upper_mark_eV": -2.1}, "Ge 4s": {"electrons_per_atom": 1.4, "centre_eV": -8.91, "lower_mark_eV": -11.0, "upper_mark_eV": -3.0}, "Ge 4p": {"electrons_per_atom": 2.7, "centre_eV": -3.37, "lower_mark_eV": -7.1, "upper_mark_eV": -0.7}}, "states_at_the_fermi_level_per_eV_per_atom": 0.54, "mean_states_per_eV_per_atom_in_ranges_from_the_fermi_level": {"−1.5 to 0 eV": 1.03, "−0.3 to 0 eV": 1.03, "0 to 0.3 eV": 0.42, "0 to 1.5 eV": 0.35}, "shares_at_the_fermi_level_percent": {"Ge 4p": 28, "Eu 4f": 26, "Pt 5d": 12, "La 5d": 11, "Eu 5d": 9, "Ge 4s": 7, "La 4f": 2, "the rest": 5}, "states_at_the_fermi_level_per_eV_per_atom_of_its_element": {"La 5d": 0.45, "La 4f": 0.089, "Eu 5d": 0.39, "Eu 4f": 1.12, "Pt 5d": 0.26, "Ge 4s": 0.08, "Ge 4p": 0.31}}, "structure": {"cell": {"a": 4.404, "b": 4.415, "c": 17.302}, "sites": [["La", "2a", 0, 0, 0], ["Eu", "2b", 0.5, 0, 0.2166], ["Pt", "2a", 0, 0, 0.7884], ["Pt", "2b", 0.5, 0, 0.4299], ["Ge", "2a", 0, 0, 0.3583], ["Ge", "2a", 0, 0, 0.6465], ["Ge", "2b", 0.5, 0, 0.5725], ["Ge", "2b", 0.5, 0, 0.8576]], "relaxed_in": "r²SCAN", "starting_structure": "a calculated one from the Open Quantum Materials Database"}, "ground_state": {"method": "r²SCAN", "program": "our DFT code", "energy_above_hull_meV_per_atom": 0, "magnetic_order": "antiferromagnetic"}, "notes_on_the_results": {"notes": ["Within 1.5 eV of the Fermi level the density of states, per eV and atom and averaged over about 0.1 eV, is highest (3.18) at −0.35 eV. It stays above half of that from −0.53 to −0.23 eV. Within 1.5 eV of the Fermi level it is lowest (0.28) at +1.20 eV."]}, "run_times": {"this_property": ["Our DFT code, r²SCAN single point with density of states (16 atoms, 144 k-points, 968-point k-mesh for the density of states, spin-polarised): 1.8 min on 16 vCPUs (AMD EPYC)."]}}